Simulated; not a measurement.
{"formula": "Na2FeGeF6", "space_group": "P1", "property": "electric field gradients and quadrupole couplings", "method": {"name": "r²SCAN+U (U = 2.5 eV on Fe)", "program": "dft", "known_error": "In our tests on 74 crystals, none a known magnet or with a U, 83 quadrupole couplings lay typically 10% from the measured ones, but small ones can be far off, and in four salts with nearly degenerate d orbitals Fe's Mössbauer splittings were mostly 1.6 to 3 times too large."}, "notes": ["The gradients are for atoms at rest. Vzz is the tensor's principal value of largest size. A coupling is the size of eQVzz/h, for the isotope's tabulated quadrupole moment Q (Stone, IAEA, INDC(NDS)-0833, 2021). A site's number counts its element's sites in the structure's order.", "The gradients are those of the magnetic state, whose order, uneven filling of the orbitals or slight distortion can give a site a gradient or an asymmetry that the structure's symmetry forbids. Where it makes a site's atoms differ, the largest is given. An NQR line leaves out the hyperfine field of that order, which would split it.", "The remaining notes are on the crystal's structure and ground state.", "In our tests on five chlorides and bromides, the gap in r²SCAN with a U was up to 1.5 eV too narrow. We have tested no fluoride, whose gap may be several eV too narrow.", "r²SCAN+U can choose the wrong magnetic order, or give one to a crystal that really has none.", "With a U, an order of the d orbitals can distort a crystal far more than it really does."], "caution": "The crystal's structure or ground state is in some doubt; see the notes after the results.", "structure": {"cell": {"a": 5.631, "b": 5.669, "c": 5.778, "alpha": 62.25, "beta": 61.38, "gamma": 60.63}, "sites": [["Na", "1a", 0, 0, 0], ["Na", "1a", 0.487, 0.5, 0.5069], ["Fe", "1a", 0.7041, 0.7114, 0.8671], ["Ge", "1a", 0.2052, 0.2119, 0.3556], ["F", "1a", 0.0664, 0.8553, 0.6396], ["F", "1a", 0.3336, 0.6058, 0.1452], ["F", "1a", 0.4299, 0.0784, 0.6726], ["F", "1a", 0.6112, 0.8914, 0.1451], ["F", "1a", 0.8287, 0.4404, 0.6625], ["F", "1a", 0.9169, 0.3359, 0.1578]], "relaxed_in": "r²SCAN+U (U = 2.5 eV on Fe)", "starting_structure": "a calculated one from the Alexandria database"}, "values": {"sites": {"Na1": {"Vzz_1e21_V_per_m2": 0.88, "asymmetry": 0.25, "Vzz_axis": "at 71° to its shortest bond (to F)", "isotope": "23Na", "quadrupole_coupling_size_MHz": 2.21, "highest_NQR_line_MHz": 1.11}, "Na2": {"Vzz_1e21_V_per_m2": 0.54, "asymmetry": 0.76, "Vzz_axis": "at 83° to its shortest bond (to F)", "isotope": "23Na", "quadrupole_coupling_size_MHz": 1.37, "highest_NQR_line_MHz": 0.748}, "Fe": {"Vzz_1e21_V_per_m2": 18.3, "asymmetry": 0.02}, "Ge": {"Vzz_1e21_V_per_m2": 3.38, "asymmetry": 0.63, "isotope": "73Ge", "quadrupole_coupling_size_MHz": 16.0, "highest_NQR_line_MHz": 2.58}, "F1": {"Vzz_1e21_V_per_m2": 7.31, "asymmetry": 0.2}, "F2": {"Vzz_1e21_V_per_m2": 4.93, "asymmetry": 0.23}, "F3": {"Vzz_1e21_V_per_m2": 5.45, "asymmetry": 0.46}, "F4": {"Vzz_1e21_V_per_m2": 5.13, "asymmetry": 0.26}, "F5": {"Vzz_1e21_V_per_m2": 7.02, "asymmetry": 0.21}, "F6": {"Vzz_1e21_V_per_m2": 6.54, "asymmetry": 0.12}}}, "ground_state": {"method": "r²SCAN+U", "program": "dft", "energy_above_hull_meV_per_atom": 150, "magnetic_order": "antiferromagnetic"}, "notes_on_the_results": {"notes": ["The remaining notes are on the crystal's structure and ground state.", "The crystal's relaxation began in space group R3 with 10 atoms in the primitive cell, and didn't keep that symmetry.", "The electrons with a U may settle in several states, and this is the lowest that a search found in this cell."]}, "run_times": {"this_property": ["r²SCAN+U single point with electric field gradients (20 atoms, 180 k-points, spin-polarised): 2.5 min on 16 vCPUs (Intel Xeon)."]}}